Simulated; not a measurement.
{"formula": "Nb2Se2ICl", "space_group": "Imm2", "property": "electric field gradients and quadrupole couplings", "method": {"name": "r²SCAN+rVV10", "program": "dft", "known_error": "In our tests on 74 crystals, 83 quadrupole couplings of various elements lay typically 10% from the measured ones, and within 25% four times in five, though small ones can be far off."}, "notes": ["The gradients are for atoms at rest. Vzz is the tensor's principal value of largest size. A coupling is the size of eQVzz/h, for the isotope's tabulated quadrupole moment Q (Stone, IAEA, INDC(NDS)-0833, 2021). A site's number counts its element's sites in the structure's order.", "Spin–orbit coupling is left out, which can move the gradients at and beside I. In our tests it moved some heavy elements' by next to nothing, and Bi's in Bi₂Se₃ by over half."], "caution": "Some of these results are doubtful; see the notes after them.", "structure": {"cell": {"a": 7.565, "b": 7.461, "c": 10.286}, "sites": [["Nb", "4c", 0.2215, 0, 0], ["Nb", "4d", 0, 0.186, 0.1947], ["Se", "4c", 0.2766, 0, 0.2399], ["Se", "4d", 0, 0.2441, 0.953], ["I", "4c", 0.2536, 0, 0.7087], ["Cl", "4d", 0, 0.2781, 0.4606]], "relaxed_in": "r²SCAN+rVV10", "starting_structure": "a calculated one, made by putting other elements into a structure from the Materials Project or the Crystallography Open Database and relaxing it with the learned potential PET-OMat"}, "values": {"sites": {"Nb1": {"Vzz_1e21_V_per_m2": -9.25, "asymmetry": 0.82, "isotope": "93Nb", "quadrupole_coupling_size_MHz": 71.6, "highest_NQR_line_MHz": 11.3}, "Nb2": {"Vzz_1e21_V_per_m2": -5.53, "asymmetry": 0.96, "isotope": "93Nb", "quadrupole_coupling_size_MHz": 42.8, "highest_NQR_line_MHz": 6.57}, "Se1": {"Vzz_1e21_V_per_m2": -4.74, "asymmetry": 0.31}, "Se2": {"Vzz_1e21_V_per_m2": 2.2, "asymmetry": 0.56}, "I": {"Vzz_1e21_V_per_m2": -17.6, "asymmetry": 0.22, "isotope": "127I", "quadrupole_coupling_size_MHz": 293, "highest_NQR_line_MHz": 87.1}, "Cl": {"Vzz_1e21_V_per_m2": -7.41, "asymmetry": 0.09, "Vzz_axis": "at 71° to its shortest bond (to Nb)", "isotope": "35Cl", "quadrupole_coupling_size_MHz": 14.6, "highest_NQR_line_MHz": 7.33}}}, "ground_state": {"method": "r²SCAN+rVV10", "program": "dft", "energy_above_hull_meV_per_atom": 33, "magnetic_order": "none", "kind_of_order_is_decided_in_this_method": false}, "notes_on_the_results": {"notes": ["Among the atoms of Cl, Vzz lies along 2 different directions.", "By Löwdin's projections, Cl's p orbital along the axis of Vzz holds 1.88 electrons, and the two across it 1.78 each on average. These counts move charge from anions to cations, so they compare only between sites with like neighbours, and to about 0.03 electron. In our tests an imbalance of under 0.2 electron followed the gradient poorly.", "Where the asymmetry is near 1, Vzz's sign and axis say little.", "The remaining notes are on the crystal's structure and ground state.", "A rougher run with a net moment of 2 μB held in the primitive cell lay 12.0 meV per atom lower, so a state with moments probably lies lower.", "In r²SCAN+rVV10, a gap as narrow as this crystal's is often half the real one, or less."]}, "run_times": {"this_property": ["r²SCAN+rVV10 single point with electric field gradients (12 atoms, 128 k-points): 53 s on 4 vCPUs (Intel Xeon).", "r²SCAN+rVV10 single point (12 atoms, 128 k-points): 69 s on 4 vCPUs (Intel Xeon).", "Together these used 8.1 vCPU-minutes."]}}